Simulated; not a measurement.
{"formula": "Tl7SbH12", "space_group": "Pm", "property": "Bader charges", "method": {"name": "r²SCAN, with Bader's analysis of the density", "program": "our DFT code", "known_error": "In our tests on over 100 crystals, our DFT code's and VASP's mean charges of an element differed by 0.01 e in the median, and by about 0.3 e at most, in perchlorates, where our DFT code's match a calculation with all the electrons."}, "notes": ["Sites are numbered by element in the order of the structure's list, and are given only where an element's atoms differ by 0.05 e or more.", "A Bader charge is not an oxidation state: in a salt it's usually smaller, and in an alloy it also counts how the atoms share the space.", "Our own script averages the atoms' charges, and gives any maximum of the density on a bond between two like atoms of a non-metal or metalloid to those atoms.", "Electrons between the atoms, as in an electride, count as an atom's unless the density has a maximum there.", "The values leave out spin–orbit coupling."], "structure": {"cell": {"a": 7.962, "b": 4.322, "c": 13.309, "beta": 97.7}, "sites": [["Tl", "1a", 0, 0, 0], ["Tl", "1a", 0.1244, 0, 0.7463], ["Tl", "1a", 0.3836, 0, 0.1025], ["Tl", "1a", 0.5789, 0, 0.8655], ["Tl", "1b", 0.4094, 0.5, 0.6896], ["Tl", "1b", 0.6912, 0.5, 0.0571], ["Tl", "1b", 0.8463, 0.5, 0.7935], ["Sb", "1b", 0.2892, 0.5, 0.921], ["H", "1a", 0.2585, 0, 0.4706], ["H", "1a", 0.2801, 0, 0.4179], ["H", "1a", 0.6835, 0, 0.5107], ["H", "1a", 0.6897, 0, 0.5669], ["H", "1a", 0.7995, 0, 0.2826], ["H", "1a", 0.8721, 0, 0.324], ["H", "1b", 0.1154, 0.5, 0.2423], ["H", "1b", 0.1395, 0.5, 0.2982], ["H", "1b", 0.5379, 0.5, 0.3292], ["H", "1b", 0.5392, 0.5, 0.3852], ["H", "1b", 0.9462, 0.5, 0.464], ["H", "1b", 0.9892, 0.5, 0.5172]], "relaxed_in": "r²SCAN", "starting_structure": "a calculated one from the Alexandria database"}, "values": {"mean_charges_e": {"Tl": 0.1, "Sb": -0.58, "H": -0.01}, "charges_of_unlike_sites_e": {"Tl1": 0.07, "Tl2": 0.09, "Tl3": 0.18, "Tl4": -0.04, "Tl5": 0.18, "Tl6": 0.13, "Tl7": 0.06}, "mean_basin_volumes_Å3": {"Tl": 36.2, "Sb": 33.3, "H": 11.0}}, "ground_state": {"method": "r²SCAN", "program": "our DFT code", "energy_above_hull_meV_per_atom": 59, "magnetic_order": "none"}, "notes_on_the_results": {"notes": ["The basins leave out 8% of the cell, where the density is under 0.001 electrons per bohr³.", "The remaining notes are on the crystal's structure and ground state.", "The crystal's relaxation began in space group P1 with 20 atoms in the primitive cell, and ended within 0.03 Å of the higher symmetry of space group Pm."]}, "run_times": {"this_property": ["Our DFT code, r²SCAN single point with Bader charges (20 atoms, 210 k-points): 54 s on 16 vCPUs (Intel Xeon)."]}}